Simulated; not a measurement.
{"formula": "TaWSe4", "space_group": "P-6m2", "property": "electric field gradients and quadrupole couplings", "method": {"name": "r²SCAN+rVV10", "program": "dft", "known_error": "In our tests on 74 crystals, none a known magnet or with a U, 83 quadrupole couplings lay typically 10% from the measured ones, but small ones can be far off, and in four salts with nearly degenerate d orbitals Fe's Mössbauer splittings were mostly 1.6 to 3 times too large."}, "notes": ["The gradients are for atoms at rest. Vzz is the tensor's principal value of largest size. A coupling is the size of eQVzz/h, for the isotope's tabulated quadrupole moment Q (Stone, IAEA, INDC(NDS)-0833, 2021). A site's number counts its element's sites in the structure's order.", "Spin–orbit coupling is left out, which can move the gradients at and beside Ta and W. In our tests it moved some heavy elements' by next to nothing, and Bi's in Bi₂Se₃ by over half.", "We haven't compared a gradient at W with measurement, so the known error doesn't cover it.", "The gradients are those of the magnetic state, whose order, uneven filling of the orbitals or slight distortion can give a site a gradient or an asymmetry that the structure's symmetry forbids. Where it makes a site's atoms differ, the largest is given. An NQR line leaves out the hyperfine field of that order, which would split it.", "The remaining notes are on the crystal's structure and ground state.", "The magnetic orders were compared without spin–orbit coupling, which is strong on Ta, and can change which is lowest."], "caution": "Some of these results are doubtful; see the notes after them.", "structure": {"cell": {"a": 3.381, "c": 13.038}, "sites": [["Ta", "1a", 0, 0, 0], ["W", "1b", 0, 0, 0.5], ["Se", "2h", "1/3", "2/3", 0.1295], ["Se", "2i", "2/3", "1/3", 0.3746]], "relaxed_in": "r²SCAN+rVV10", "starting_structure": "a calculated one from the Materials Project"}, "values": {"sites": {"Ta": {"Vzz_1e21_V_per_m2": -17.0, "asymmetry": 0.0, "Vzz_axis": "along c", "isotope": "181Ta", "quadrupole_coupling_size_MHz": 1300, "highest_NQR_line_MHz": 279}, "W": {"Vzz_1e21_V_per_m2": -19.1, "asymmetry": 0.0}, "Se1": {"Vzz_1e21_V_per_m2": -4.63, "asymmetry": 0.0}, "Se2": {"Vzz_1e21_V_per_m2": -9.6, "asymmetry": 0.0}}}, "ground_state": {"method": "r²SCAN+rVV10", "program": "dft", "energy_above_hull_meV_per_atom": 19, "magnetic_order": "ferromagnetic", "kind_of_order_is_decided_in_this_method": false}, "notes_on_the_results": {"notes": ["By Löwdin's projections, Ta's d orbitals hold 3.92 electrons, and dxy + dx²−y² − (dxz + dyz)/2 − dz² is −0.01, with z along the axis of Vzz. These counts move charge from anions to cations, so they compare only between sites with like neighbours, and to about 0.03 electron. A positive imbalance makes Vzz more positive, but uneven p orbitals, which aren't counted, often outweigh it.", "At W, Se1 and Se2, a coarser mesh of k-points may change the gradient by up to a quarter, or by 0.04 × 10²¹ V/m² where it is small.", "The remaining notes are on the crystal's structure and ground state.", "The crystal lies 19 meV per atom above another structure of this formula, one from our own calculations in space group Pm.", "The magnetic order is undecided, since the lowest states are too close to rank with confidence. DFT often gives a metal weak moments that the real one lacks, so this one's may not be real.", "Spin–orbit coupling takes the ground state's density of states at the Fermi level from 0.26 to 0.32 per eV per atom."]}, "run_times": {"this_property": ["r²SCAN+rVV10 single point with electric field gradients, 2 runs (6 atoms, spin-polarised): 45 s (1,805 k-points) and 82 s (4,032 k-points) on 16 vCPUs (AMD EPYC).", "r²SCAN+rVV10 single point (6 atoms, 900 k-points, spin-polarised): 1.8 min on 4 vCPUs (AMD EPYC).", "Together these used 41 vCPU-minutes."]}}